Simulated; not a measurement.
{"material": "amorphous Hf₅₀Mg₅₀ oxynitride with 45% N", "family": "amorphous high-κ oxides", "design": {"base": "Hf", "second": "Mg", "second_percent": 50, "third": null, "third_percent": 0, "fourth": null, "fourth_percent": 0, "nitrogen": 45}, "nominal_atomic_percent": {"Hf": 22.48, "Mg": 22.48, "N": 24.77, "O": 30.28}, "method": "One cell of this glass, which learned potentials quenched from the melt and DFT then relaxed. One cell's values scatter about the glass's. Springs kept the hot anions from pairing. So fast a quench leaves more disorder than a real glass has, and the composition may really crystallise or unmix. VASP then calculated the cells in r²SCAN+rVV10 at one k-point, without spin. A cell counts as relaxed if no force is over 0.15 eV/Å. A learned potential proposes how the ions follow a strain or a field, and directions in which it slides are pinned. That can leave one cell's modulus a fifth too high. The moduli are Voigt's averages, an upper bound. Neighbours are counted within 1.32 times the cation's usual distance to its three nearest anions, and their means are over the cations. The mean bond length averages each kind of bond's median. The formation energy is from the elements' crystals and molecules, whose runs had their own cutoff and k-meshes, with no correction. The electrons' responses are plain r²SCAN's. The spectrum is of independent electrons on a finer mesh, with the empty bands raised by HSE06's shift. Tauc's line is fitted where α is 30,000 to 200,000 per cm, and no gap is given where it ends well below the cells' lowest transitions. The index is at 633 nm, from ε∞ in a finite field, with that spectrum's dispersion.", "check_against_measurements": {"summary": "Against measurements on dense films and bulk glasses of oxides and oxynitrides, this method's mean error, and its root-mean-square error in a change, were: density 1% low and 5% (45 cases); Young's modulus 18% low and 21% (29 cases); index 1% high and 3% (34 cases); dielectric constant κ 3% low and 37% (76 cases); Tauc gap 13% low and 23% (31 cases, and 1 with no value). Over amorphous materials of all sorts, they were 1% high and 2% for 50 bond lengths, and 1% high and 13% for 53 coordination numbers. No formation energy or thermal conductivity was compared.", "properties": {"density": {"bar": "met", "least_change_taken_as_resolved": "12%"}, "Young's modulus": {"bar": "missed, with an error in a change of 21% (23% among films), against a bar of 11% and 64% for predicting no change", "least_change_taken_as_resolved": "26%"}, "refractive index": {"bar": "missed, with an error in a change of 4.1% among films, against a bar of 3.5% and 19% for predicting no change", "least_change_taken_as_resolved": "7%"}, "dielectric constant κ": {"bar": "missed, with an error in a change of 37% (45% among films), against a bar of 15% and 90% for predicting no change", "least_change_taken_as_resolved": "57%"}, "Tauc gap": {"bar": "missed, with an error in a change of 23%, against a bar of 9% and 39% for predicting no change", "least_change_taken_as_resolved": "26%"}, "mean bond length": {"bar": "missed, with an error in a change of 2.7% among films, against a bar of 2% and 22% for predicting no change", "least_change_taken_as_resolved": "4%"}, "mean coordination number": {"bar": "missed, with an error in a change of 13% (15% among films), against a bar of 10% and 69% for predicting no change", "least_change_taken_as_resolved": "17%"}}}, "atoms_in_the_cell": {"Hf": 22, "Mg": 22, "N": 24, "O": 30}, "density_g_per_cm3": 6.95, "youngs_modulus_gpa": 121.236, "mean_coordination": 4.932, "mean_bond_length_angstrom": 2.089, "formation_energy_ev_per_atom": -2.417, "static_dielectric_constant": 16.46, "refractive_index": 2.183, "tauc_gap_ev": 3.577, "bulk_modulus_gpa": 106.658, "shear_modulus_gpa": 46.254, "electronic_dielectric_constant": 4.516, "hse06_gap_between_levels_at_gamma_ev": 3.381, "failures": [], "structure_from_the_learned_potential": {"cubic_cell_side_angstrom": 10.817, "positions_angstrom": {"Hf": [[10.394, 0.321, 4.794], [5.107, 1.447, 5.534], [0.394, 9.625, 1.967], [7.402, 0.333, 7.477], [7.458, 3.953, 7.594], [10.122, 7.515, 4.051], [1.979, 5.506, 8.582], [2.537, 9.425, 4.839], [8.634, 9.467, 10.076], [7.24, 5.315, 4.65], [4.55, 6.925, 10.665], [1.769, 3.705, 3.091], [9.798, 6.711, 9.774], [7.815, 2.314, 2.946], [4.893, 2.242, 8.543], [4.934, 3.757, 3.177], [2.235, 3.448, 6.247], [1.645, 1.426, 10.549], [3.595, 8.158, 7.897], [6.689, 4.076, 0.464], [1.329, 9.049, 9.842], [6.101, 0.948, 0.554]], "Mg": [[4.957, 5.305, 8.281], [2.163, 0.455, 7.141], [10.078, 5.531, 6.763], [0.952, 6.072, 1.174], [8.024, 9.713, 2.097], [5.699, 9.403, 9.412], [3.592, 9.557, 0.871], [7.586, 9.114, 4.727], [9.27, 1.355, 0.019], [10.102, 2.963, 5.966], [5.768, 7.232, 2.604], [3.362, 3.718, 0.372], [2.838, 0.963, 2.626], [10.266, 3.834, 9.022], [10.308, 1.073, 8.064], [9.745, 4.292, 3.666], [2.936, 7.013, 3.151], [5.437, 10.393, 3.183], [0.171, 8.506, 7.174], [4.475, 6.017, 5.632], [8.392, 6.257, 1.941], [7.155, 7.088, 7.862]], "N": [[7.732, 2.326, 0.713], [1.71, 7.513, 8.242], [8.112, 6.99, 4.021], [3.54, 8.869, 9.811], [3.339, 5.082, 7.041], [5.327, 7.287, 8.756], [7.742, 4.415, 2.626], [1.79, 10.431, 0.725], [6.399, 2.147, 7.027], [3.399, 5.431, 10.111], [0.731, 4.262, 7.505], [3.286, 3.058, 4.195], [3.58, 1.943, 6.879], [5.126, 3.104, 1.242], [6.141, 3.898, 9.214], [9.559, 9.496, 3.697], [1.917, 2.511, 1.483], [8.744, 5.621, 8.432], [5.739, 0.624, 9.315], [9.578, 2.066, 3.965], [6.371, 5.525, 6.546], [10.17, 8.549, 9.023], [6.182, 2.695, 4.248], [9.628, 10.298, 0.844]], "O": [[3.164, 2.385, 9.728], [8.721, 0.434, 9.144], [3.888, 0.052, 4.252], [6.983, 0.534, 2.495], [3.407, 9.751, 6.735], [1.284, 0.019, 3.521], [4.463, 0.265, 1.602], [10.35, 5.931, 2.612], [2.46, 5.355, 2.261], [0.731, 7.94, 0.667], [9.12, 2.759, 7.73], [10.741, 2.189, 9.931], [1.328, 8.175, 3.421], [0.37, 5.311, 10.233], [0.933, 9.821, 5.953], [1.197, 0.047, 8.815], [8.866, 4.482, 5.55], [0.659, 4.068, 4.726], [6.155, 6.136, 0.931], [7.321, 9.147, 8.218], [6.799, 9.731, 0.288], [3.509, 7.638, 4.964], [5.21, 5.698, 3.799], [0.718, 1.636, 6.304], [10.411, 7.196, 5.928], [6.519, 8.869, 3.14], [8.616, 7.437, 0.351], [9.178, 0.119, 6.47], [6.418, 10.569, 5.681], [4.055, 7.842, 1.739]]}}, "structure_relaxed_by_dft": {"cubic_cell_side_angstrom": 10.803, "positions_angstrom": {"Hf": [[10.394, 0.318, 4.79], [5.099, 1.468, 5.519], [0.382, 9.608, 1.966], [7.406, 0.357, 7.462], [7.448, 3.944, 7.555], [10.126, 7.488, 4.038], [1.968, 5.469, 8.578], [2.548, 9.409, 4.837], [8.593, 9.45, 10.046], [7.236, 5.31, 4.631], [4.559, 6.927, 10.662], [1.749, 3.698, 3.093], [9.824, 6.71, 9.78], [7.828, 2.312, 2.933], [4.872, 2.262, 8.534], [4.914, 3.761, 3.153], [2.234, 3.44, 6.236], [1.643, 1.437, 10.533], [3.564, 8.122, 7.907], [6.681, 4.08, 0.433], [1.317, 9.057, 9.849], [6.079, 0.975, 0.562]], "Mg": [[4.963, 5.312, 8.261], [2.157, 0.441, 7.127], [10.063, 5.529, 6.768], [0.984, 6.048, 1.166], [7.995, 9.7, 2.079], [5.675, 9.416, 9.386], [3.6, 9.553, 0.88], [7.598, 9.116, 4.717], [9.269, 1.344, 0.012], [10.11, 2.964, 5.969], [5.774, 7.229, 2.608], [3.34, 3.73, 0.391], [2.816, 0.949, 2.609], [10.221, 3.829, 9.019], [10.305, 1.073, 8.054], [9.732, 4.283, 3.67], [2.942, 7.007, 3.142], [5.442, 10.399, 3.193], [0.156, 8.507, 7.162], [4.475, 6.003, 5.624], [8.387, 6.248, 1.94], [7.157, 7.069, 7.871]], "N": [[7.73, 2.336, 0.696], [1.668, 7.47, 8.247], [8.111, 6.977, 3.982], [3.518, 8.844, 9.815], [3.335, 5.073, 7.036], [5.317, 7.274, 8.742], [7.766, 4.408, 2.623], [1.788, 10.418, 0.732], [6.382, 2.149, 7.017], [3.388, 5.452, 10.125], [0.713, 4.24, 7.495], [3.285, 3.064, 4.2], [3.566, 1.934, 6.872], [5.123, 3.085, 1.216], [6.127, 3.91, 9.196], [9.55, 9.476, 3.682], [1.908, 2.505, 1.485], [8.756, 5.595, 8.452], [5.724, 0.645, 9.311], [9.594, 2.074, 3.959], [6.364, 5.531, 6.536], [10.145, 8.545, 9.008], [6.18, 2.711, 4.227], [9.607, 10.28, 0.831]], "O": [[3.147, 2.426, 9.707], [8.721, 0.432, 9.122], [3.887, 0.057, 4.254], [6.981, 0.539, 2.472], [3.401, 9.715, 6.738], [1.292, 0.004, 3.524], [4.449, 0.277, 1.618], [10.368, 5.898, 2.606], [2.487, 5.334, 2.268], [0.699, 7.91, 0.66], [9.097, 2.731, 7.708], [10.728, 2.188, 9.908], [1.329, 8.155, 3.413], [0.385, 5.27, 10.232], [0.943, 9.807, 5.951], [1.197, 0.051, 8.808], [8.847, 4.469, 5.563], [0.654, 4.075, 4.735], [6.149, 6.111, 0.948], [7.305, 9.146, 8.21], [6.763, 9.707, 0.282], [3.504, 7.613, 4.953], [5.224, 5.687, 3.799], [0.723, 1.628, 6.297], [10.351, 7.197, 5.928], [6.507, 8.869, 3.145], [8.6, 7.414, 0.34], [9.177, 0.098, 6.453], [6.418, 10.578, 5.66], [4.058, 7.841, 1.745]]}}, "run_times": ["melt and quench on the learned potential PET-MAD-S 1.6 (with VASP's single points, to correct its pressure), 6 runs (98 to 102 atoms): 5,808 to 10,909 s each on 4 vCPUs (AMD EPYC).", "r²SCAN+rVV10 relaxation in VASP, 6 runs (98 to 102 atoms): 221 to 1,416 s each on 16 vCPUs (AMD EPYC, Intel Xeon).", "r²SCAN response to a field in VASP, 4 runs (98 to 102 atoms): 922 to 1,406 s each on 16 vCPUs (AMD EPYC, Intel Xeon).", "r²SCAN+rVV10 force constants in VASP, 4 runs (98 to 102 atoms): 556 to 882 s each on 16 vCPUs (AMD EPYC).", "r²SCAN+rVV10 elastic constants in VASP, 6 runs (98 to 102 atoms): 860 to 1,191 s each on 16 vCPUs (AMD EPYC, Intel Xeon).", "HSE06 levels in VASP, 4 runs (98 to 102 atoms): 140 to 197 s each on 16 vCPUs (AMD EPYC, Intel Xeon).", "r²SCAN optical spectrum in VASP, 4 runs (98 to 102 atoms): 536 to 744 s each on 16 vCPUs (AMD EPYC, Intel Xeon)."]}